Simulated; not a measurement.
{"formula": "CaAgZnF6", "space_group": "P4_2nm", "property": "refractive index and optical absorption", "method": {"name": "r²SCAN by independent particles, moved to HSE06's gap, without excitons, local fields, phonons or spin–orbit coupling", "program": "dft", "known_error": "We have no test on magnets, and in our tests on 54 other crystals with direct gaps over 1.2 eV, it missed the refractive index measured below the gap by 3% on average."}, "notes": ["The onsets share the error of HSE06's gap. We have no test on such magnets, and in our tests on 44 magnetic insulators of 3d metals HSE06 missed the measured gap by 0.7 eV on average.", "The remaining notes are on the crystal's structure and ground state.", "r²SCAN can choose the wrong magnetic order, or give one to a crystal that really has none."], "caution": "Some of these results are doubtful; see the notes after them.", "structure": {"cell": {"a": 4.909, "c": 10.37}, "sites": [["Ag", "2a", 0, 0, 0], ["Ca", "2a", 0, 0, 0.3291], ["Zn", "2a", 0, 0, 0.6667], ["F", "4c", 0.1862, 0.1862, 0.8161], ["F", "4c", 0.1974, 0.1974, 0.5089], ["F", "4c", 0.2163, 0.2163, 0.166]], "relaxed_in": "r²SCAN", "starting_structure": "a calculated one from the Alexandria database"}, "values": {"refractive_index_at_long_wavelengths": 1.64, "electronic_permittivity": 2.68, "refractive_index_at_589_nm": 1.73, "refractive_index_at_589_nm_by_polarisation": {"across c": 1.77, "along c": 1.66}, "birefringence_at_long_wavelengths": 0.066, "birefringence_at_589_nm": 0.117, "abbe_number": null, "onset_of_direct_absorption_at_1_per_μm_eV": 2.49, "onset_above_band_gap_eV": 0.0, "onset_of_direct_absorption_at_10_per_μm_eV": 2.56, "direct_absorption_at_589_nm_per_μm": 0, "efficiency_of_an_ideal_solar_cell_0.5_μm_thick_by_direct_absorption_percent": 9.8}, "ground_state": {"method": "r²SCAN", "program": "dft", "energy_above_hull_meV_per_atom": 75, "magnetic_order": "antiferromagnetic"}, "notes_on_the_results": {"notes": ["Every transition is moved up by 1.77 eV, which makes the least direct gap 2.48 eV, as in HSE06. That is also its band gap.", "The transition across r²SCAN's least direct gap is forbidden or nearly so: its Kane energy 2|p|²/m is under 0.01 eV. No transition at that point up to 3.0 eV higher has a mean Kane energy of 1 eV. But absorption is strong just above that gap, so the transition across the least direct gap doesn't describe the edge.", "The polarisations' onsets lie close together: their spread, from where one reaches 1 per μm to where all do, is 0.02 eV.", "Up to 9 eV, the mean ε₂, smoothed by 0.1 eV, has 7 peaks, of which the lowest in energy and the most prominent are 0.64 at 2.6 eV, 1.9 at 3.1 eV, 1.6 at 3.7 eV and 1.1 at 5.3 eV.", "The mean index rises by 0.2170 from 656 to 486 nm, for an Abbe number of 3.4, which doesn't count, since the crystal absorbs at or near those wavelengths.", "The mean indices, the absorption, its onsets and the efficiency are from n and k averaged over the three principal polarisations, whose permittivities are the eigenvalues of the complex tensor. The electronic permittivity is the mean of those eigenvalues in the static limit, and so needn't be the mean index squared.", "Sunlight (AM1.5G) offers 6.4 mA/cm² above the band gap of 2.48 eV, of which a film 500 nm thick on a mirror, with no reflection at its front, absorbs 4.9. With only the radiative loss of a perfect absorber with that gap, a film's efficiency would be 9.8%. That is as uncertain as the absorption near the edge.", "The shift exceeds the gap that it corrects, so the strength of the absorption near the edge is uncertain. Where that absorption is strong, the index is uncertain too, even at long wavelengths. In a magnet one shift for all transitions is crude, and those within an ion's own shell, which colour many such crystals, are missing.", "The order of its spins splits polarisations that the given structure makes alike, so the spread of the onsets is unsure, and the birefringence may owe something to that order.", "The remaining notes are on the crystal's structure and ground state.", "Without a U, the gap in r²SCAN of a compound with moments on an open d shell can be several times too narrow."]}, "run_times": {"this_property": ["HSE06 single point with band energies (36 atoms, 20 k-points, bands at 7 k-points, spin-polarised): 2.3 min on 32 vCPUs (AMD EPYC).", "r²SCAN single point with independent-particle optics, 2 runs (36 atoms, 72 k-points, spin-polarised): 81 s (1 k-point for the optics, 66 empty bands) and 45 min (127 empty bands, k·p interpolation between the k-points) on 16 vCPUs (AMD EPYC).", "Together these used 14 vCPU-hours."]}}